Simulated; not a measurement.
{"material": "amorphous Si₆₇Ca₃₃ oxynitride with 59% N", "family": "silicate glasses and oxynitrides", "design": {"base": "Si", "second": "Ca", "second_percent": 33, "third": null, "third_percent": 0, "fourth": null, "fourth_percent": 0, "nitrogen": 59}, "nominal_atomic_percent": {"Ca": 14.41, "N": 33.23, "O": 23.09, "Si": 29.26}, "method": "The learned potential PET-MAD-S 1.6 cooled 6 melts of about 100 atoms (starting temperature 3400 to 4400 K) at 75 to 96 K/ps, with its pressure corrected to DFT's, to 45% of their starting temperature, and then to 300 K in a few ps. r²SCAN+rVV10 then relaxed each glass's atoms and volume at 0 K. Springs kept the hot anions from pairing. So fast a quench leaves more disorder than a real glass has, and the composition may really crystallise or unmix. VASP then calculated the cells in r²SCAN+rVV10 at one k-point, without spin. A cell counts as relaxed if no force is over 0.15 eV/Å. A learned potential proposes how the ions follow a strain or a field, and directions in which it slides are pinned. That can leave one cell's modulus a fifth too high. The moduli are Voigt's averages, an upper bound. Neighbours are counted within 1.32 times the cation's usual distance to its three nearest anions, and their means are over the cations. The mean bond length averages each kind of bond's median. The formation energy is from the elements' crystals and molecules, whose runs had their own cutoff and k-meshes, with no correction. The electrons' responses are plain r²SCAN's. The spectrum is of independent electrons on a finer mesh, with the empty bands raised by HSE06's shift. Tauc's line is fitted where α is 30,000 to 200,000 per cm, and no gap is given where it ends well below the cells' lowest transitions. The index is at 633 nm, from ε∞ in a finite field, with that spectrum's dispersion.", "check_against_measurements": {"summary": "Against measurements on dense films and bulk glasses of oxides and oxynitrides, this method's mean error, and its root-mean-square error in a change, were: density 1% low and 5% (45 cases); Young's modulus 18% low and 21% (29 cases); index 1% high and 3% (34 cases); dielectric constant κ 3% low and 37% (76 cases); Tauc gap 13% low and 23% (31 cases, and 1 with no value). Over amorphous materials of all sorts, they were 1% high and 2% for 50 bond lengths, and 1% high and 13% for 53 coordination numbers. No formation energy or thermal conductivity was compared.", "properties": {"density": {"bar": "met", "least_change_taken_as_resolved": "12%"}, "Young's modulus": {"bar": "missed, with an error in a change of 21% (23% among films), against a bar of 11% and 64% for predicting no change", "least_change_taken_as_resolved": "26%"}, "refractive index": {"bar": "missed, with an error in a change of 4.1% among films, against a bar of 3.5% and 19% for predicting no change", "least_change_taken_as_resolved": "7%"}, "dielectric constant κ": {"bar": "missed, with an error in a change of 37% (45% among films), against a bar of 15% and 90% for predicting no change", "least_change_taken_as_resolved": "45%"}, "Tauc gap": {"bar": "missed, with an error in a change of 23%, against a bar of 9% and 39% for predicting no change", "least_change_taken_as_resolved": "26%"}, "mean bond length": {"bar": "missed, with an error in a change of 2.7% among films, against a bar of 2% and 22% for predicting no change", "least_change_taken_as_resolved": "4%"}, "mean coordination number": {"bar": "missed, with an error in a change of 13% (15% among films), against a bar of 10% and 69% for predicting no change", "least_change_taken_as_resolved": "17%"}}}, "density_g_per_cm3": {"mean": 2.893, "standard_error": 0.017, "cells": 6}, "youngs_modulus_gpa": {"mean": 117.616, "standard_error": 5.167, "cells": 6}, "refractive_index": {"mean": 1.869, "standard_error": 0.005, "cells": 4}, "static_dielectric_constant": {"mean": 9.902, "standard_error": 0.12, "cells": 4}, "tauc_gap_ev": {"mean": 4.78, "standard_error": 0.036, "cells": 4}, "mean_coordination": {"mean": 4.696, "standard_error": 0.036, "cells": 6}, "mean_bond_length_angstrom": {"mean": 2.039, "standard_error": 0.011, "cells": 6}, "formation_energy_ev_per_atom": {"mean": -1.992, "standard_error": 0.008, "cells": 6}, "reuss_lower_bound_on_youngs_modulus_gpa": 95.767, "neighbours": {"Ca": {"N": {"number": 3.322, "median_distance_angstrom": 2.538}, "O": {"number": 2.805, "median_distance_angstrom": 2.413}}, "N": {"Ca": {"number": 1.445, "median_distance_angstrom": 2.538}, "Si": {"number": 2.405, "median_distance_angstrom": 1.725}}, "O": {"Ca": {"number": 1.755, "median_distance_angstrom": 2.413}, "Si": {"number": 1.59, "median_distance_angstrom": 1.659}}, "Si": {"N": {"number": 2.733, "median_distance_angstrom": 1.725}, "O": {"number": 1.256, "median_distance_angstrom": 1.659}}}, "spectrum": {"note": "Near and below the gap it includes the defect states that so fast a quench leaves.", "photon_energy_ev": [3.8, 4.3, 4.8, 5.3, 5.8, 6.3, 6.8, 7.3, 7.8], "epsilon_2": [0.0, 0.015, 0.058, 0.183, 0.505, 0.95, 1.611, 2.247, 2.771]}, "notes_on_the_results": {"remarks": ["HSE06's highest filled and lowest empty levels at Γ, which may be a defect's, lie 4.10, 3.85, 4.20, 4.00 eV apart in the cells. It puts the six levels on each side of the gap 0.98 eV further apart, on average, than r²SCAN does.", "Tauc's line is fitted to the cells' mean r²SCAN spectrum of independent electrons, raised by that much, where α is 30,000 to 200,000 cm⁻¹. α first reaches 10,000 cm⁻¹ at 4.90 eV and 100,000 cm⁻¹ at 6.05 eV.", "The cells' own indices are 1.860, 1.861, 1.882, 1.872, and those cells' mean density is 2.896 g/cm³."]}, "run_times": ["melt and quench on the learned potential PET-MAD-S 1.6 (with VASP's single points, to correct its pressure), 6 runs (96 to 103 atoms): 2,657 to 6,745 s each on 4 vCPUs (AMD EPYC, Intel Xeon).", "r²SCAN+rVV10 relaxation in VASP, 6 runs (96 to 103 atoms): 346 to 2,008 s each on 16 vCPUs (AMD EPYC, Intel Xeon).", "r²SCAN response to a field in VASP, 4 runs (101 to 103 atoms): 794 to 1,054 s each on 16 vCPUs (Intel Xeon).", "r²SCAN+rVV10 force constants in VASP, 4 runs (101 to 103 atoms): 398 to 1,311 s each on 16 vCPUs (AMD EPYC, Intel Xeon).", "r²SCAN+rVV10 elastic constants in VASP, 6 runs (96 to 103 atoms): 617 to 1,180 s each on 16 vCPUs (AMD EPYC, Intel Xeon).", "HSE06 levels in VASP, 4 runs (101 to 103 atoms): 101 to 228 s each on 16 vCPUs (AMD EPYC, Intel Xeon).", "r²SCAN optical spectrum in VASP, 4 runs (101 to 103 atoms): 395 to 760 s each on 16 vCPUs (AMD EPYC, Intel Xeon)."]}